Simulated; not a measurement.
{"series": "Capture at the levels of Al_Zr–La_Zr in Hf₀.₅Zr₀.₅O₂ in hafnia's polar orthorhombic form, with Hf and Zr in alternate (001) planes", "what_changes": "the charge", "about": "These values are gathered from the members' own records, and the series may have further members that aren't given here. A pair of members is compared in the methods that have both. The methods disagree on it if two put it in opposite orders, each by more than any stated margin, and it's otherwise too close to tell if one is within that margin. Signs are counted likewise. A percentage is null where the mean size is within the margin. Agreement between methods doesn't show that they're right.", "quantities": [{"quantity": "the level above the valence band, in eV", "methods_and_checks": ["DFT, in supercells of 120 to 224 sites, with the screened hybrid HSE06, r²SCAN with 1/ε∞ of exact exchange (DD-r²SCAN), the middle-range hybrid HISS and plain r²SCAN. Each has its own band edges and its own curves, along the line between the two charges' minima. A small v is a vacancy. HSE06's levels passed their lab check, missing 55 measured ones, mostly in Si, Ge and GaN, by 0.13 eV on average (10% of the gap), while HISS's and r²SCAN's failed it. HSE06's differences within a host missed by 0.14 eV, nearly their own mean size, its only three in oxides were about 0.4 eV too shallow, and no gate oxide or silicon nitride was checked."], "members": [{"member": "(0/-1)", "note": "-1 is never the stable charge. Its own record has further notes.", "HSE06": 1.89, "DD-r²SCAN": 2.09, "HISS": 2.53, "r²SCAN": 0.86}, {"member": "(-1/-2)", "note": "-1 is never the stable charge.", "HSE06": 1.31, "DD-r²SCAN": 1.68, "HISS": 1.77, "r²SCAN": 0.66}], "agreement": {"margin": 0.03, "all methods": {"on_each_member's_sign": {"disagree": 0}, "on_each_pair's_order": {"disagree": 0}}, "DD-r²SCAN against HSE06": {"on_each_member's_sign": {"disagree": 0}, "on_each_pair's_order": {"disagree": 0}, "mean_difference": 0.285, "mean_absolute_difference_as_percent_of_the_mean_size": 17.8, "mean_absolute_difference_in_changes_between_members_as_percent_of_their_mean_size": 29.3}, "HISS against HSE06": {"on_each_member's_sign": {"disagree": 0}, "on_each_pair's_order": {"disagree": 0}, "mean_difference": 0.55, "mean_absolute_difference_as_percent_of_the_mean_size": 34.4, "mean_absolute_difference_in_changes_between_members_as_percent_of_their_mean_size": 31.0}, "r²SCAN against HSE06": {"on_each_member's_sign": {"disagree": 0}, "on_each_pair's_order": {"disagree": 0}, "mean_difference": -0.84, "mean_absolute_difference_as_percent_of_the_mean_size": 52.5, "mean_absolute_difference_in_changes_between_members_as_percent_of_their_mean_size": 65.5}}}, {"quantity": "the mean of the two charges' relaxation energies, in eV", "methods_and_checks": ["DFT, in supercells of 120 to 224 sites, with the screened hybrid HSE06, r²SCAN with 1/ε∞ of exact exchange (DD-r²SCAN), the middle-range hybrid HISS and plain r²SCAN. Each has its own band edges and its own curves, along the line between the two charges' minima. A small v is a vacancy. These missed their lab check: 20 in HSE06, mostly in GaN, were too large by 0.17 eV on average (53% of their mean), as an offset and not a factor, though changes within a host were good to 28%."], "members": [{"member": "(0/-1)", "note": "-1 is never the stable charge. Its own record has further notes. HSE06's, DD-r²SCAN's, HISS's and r²SCAN's rest on an extended curve. In r²SCAN the relaxation energy of Al_Zr–La_Zr(0) is from a calculated point that the curves leave out, where the carrier has partly spread.", "HSE06": 3.37, "DD-r²SCAN": 3.43, "HISS": 3.9}, {"member": "(-1/-2)", "note": "-1 is never the stable charge. r²SCAN's rests on an extended curve.", "HSE06": 1.43, "DD-r²SCAN": 1.49, "HISS": 1.64, "r²SCAN": 1.13}]}, {"quantity": "the classical barrier to capturing an electron, in eV, where the level is in the gap and the curves give one under 2.5", "methods_and_checks": ["DFT, in supercells of 120 to 224 sites, with the screened hybrid HSE06, r²SCAN with 1/ε∞ of exact exchange (DD-r²SCAN), the middle-range hybrid HISS and plain r²SCAN. Each has its own band edges and its own curves, along the line between the two charges' minima. A small v is a vacancy. These missed their lab check: half of 16 in HSE06 were 0.12 to 2.3 eV where the measured activation energy is under 0.09, so a high one doesn't show that the real capture is slow."], "members": [{"member": "(0/-1)", "note": "-1 is never the stable charge. Its own record has further notes. HSE06's, DD-r²SCAN's, HISS's and r²SCAN's rest on an extended curve.", "HSE06": 0.02, "DD-r²SCAN": 0.0, "HISS": 0.03, "r²SCAN": 0.0}, {"member": "(-1/-2)", "note": "-1 is never the stable charge."}]}, {"quantity": "the classical barrier to capturing a hole, in eV, where the level is in the gap and the curves give one under 2.5", "methods_and_checks": ["DFT, in supercells of 120 to 224 sites, with the screened hybrid HSE06, r²SCAN with 1/ε∞ of exact exchange (DD-r²SCAN), the middle-range hybrid HISS and plain r²SCAN. Each has its own band edges and its own curves, along the line between the two charges' minima. A small v is a vacancy. These missed their lab check: half of 16 in HSE06 were 0.12 to 2.3 eV where the measured activation energy is under 0.09, so a high one doesn't show that the real capture is slow."], "members": [{"member": "(0/-1)", "note": "-1 is never the stable charge. Its own record has further notes.", "DD-r²SCAN": 0.07, "HISS": 0.08}, {"member": "(-1/-2)", "note": "-1 is never the stable charge. HSE06's, DD-r²SCAN's, HISS's and r²SCAN's rest on an extended curve.", "HSE06": 0.0, "DD-r²SCAN": 0.05, "HISS": 0.03, "r²SCAN": 0.01}]}]}